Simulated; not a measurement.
{"formula": "ScVO2(SeO3)2", "space_group": "P2_1/c", "property": "dielectric response", "method": {"name": "r²SCAN perturbation theory, at 0 K", "program": "dft", "known_error": "In our tests against measurements, in r²SCAN, electronic permittivities under 5, in transition metals' compounds, were typically 10% off (4 crystals), and static ones under 20 were 4% off (85, mostly measured at room temperature)."}, "notes": ["The indices and the reflectance, at normal incidence, hold well below the gap and above the vibrations, and the polarisability is by Clausius and Mossotti's relation. A single permittivity is a mean over directions, and the single index and the reflectance follow from the mean electronic permittivity. The principal indices are listed lowest first, and the birefringence is their spread.", "Tensors have x along a and y in the plane of a and b, and a Born tensor is that of the atom at its site's listed position, with a row for each direction of the field. An element's sites are numbered in the structure's order.", "The listed frequencies are harmonic, at Γ and transverse, with each degenerate set given once. Stability away from Γ wasn't calculated.", "The remaining notes are on the crystal's structure and ground state.", "A real form can lie above another if it is made at high pressure or temperature. DFT can also misrank two forms, as r²SCAN puts rutile above anatase, and hcp Co above bcc.", "In our tests on thirteen oxides of pentavalent V, the gap in r²SCAN was from 13% narrower than the measured one to 30% wider, and more often wider."], "caution": "The crystal's structure or ground state is in some doubt; see the notes after the results.", "values": {"static_permittivity": 8.83, "electronic_permittivity": 3.58, "ionic_permittivity": 5.25, "refractive_index": 1.89, "principal_refractive_indices": [1.803, 1.926, 1.947], "birefringence": 0.145, "reflectance_below_the_gap": 0.095, "electronic_polarisability_Å3_per_formula_unit": 19.4, "static_permittivity_tensor": [[8.98, 0, 0.46], [0, 10.4, 0], [0.46, 0, 7.13]], "electronic_permittivity_tensor": [[3.66, 0, 0.15], [0, 3.79, 0], [0.15, 0, 3.3]], "born_charges_e": [{"site": "Sc", "mean": 4.48, "tensor": [[4.99, -0.66, 0.05], [-0.34, 4.38, -0.1], [0.01, 0.04, 4.07]]}, {"site": "V", "mean": 3.71, "tensor": [[3.82, 0.45, 0.79], [-0.14, 4.11, 0.83], [0.28, 0.27, 3.19]]}, {"site": "Se1", "mean": 2.9, "tensor": [[2.7, 0.91, 0.1], [1.39, 2.9, 0.24], [0.55, 0.35, 3.11]]}, {"site": "Se2", "mean": 3.05, "tensor": [[3.82, 0.36, -0.15], [-0.24, 3.29, 0.57], [-0.11, 0.37, 2.04]]}, {"site": "O1", "mean": -1.91, "tensor": [[-0.81, -0.2, -0.21], [0.05, -2.09, -0.38], [0.12, -1.14, -2.82]]}, {"site": "O2", "mean": -1.9, "tensor": [[-0.97, -0.5, 0.5], [-0.03, -2.27, 0.24], [0.06, 0.68, -2.46]]}, {"site": "O3", "mean": -1.71, "tensor": [[-2.15, 1.21, 0.27], [1.19, -2.14, -0.42], [0.28, -0.38, -0.83]]}, {"site": "O4", "mean": -1.88, "tensor": [[-2.36, 0.85, -0.81], [1.91, -2.23, 0.79], [-1.01, 0.54, -1.05]]}, {"site": "O5", "mean": -1.87, "tensor": [[-3.51, 0.03, 1.19], [0.55, -0.88, -0.46], [0.57, -0.14, -1.21]]}, {"site": "O6", "mean": -1.83, "tensor": [[-3.2, 0.26, -1.03], [0.69, -1.18, 0.61], [-0.45, 0.18, -1.11]]}, {"site": "O7", "mean": -1.0, "tensor": [[-0.79, -0.34, 0.38], [-0.31, -0.65, 0.38], [0.44, 0.45, -1.56]]}, {"site": "O8", "mean": -2.04, "tensor": [[-1.52, 0.18, -1.08], [0.35, -3.24, 0.24], [-0.73, -0.42, -1.37]]}], "infrared_active_frequencies_cm-1": [47, 59, 77, 77, 87, 92, 92, 113, 113, 121, 131, 134, 140, 159, 163, 174, 176, 188, 199, 207, 211, 218, 233, 240, 244, 256, 266, 270, 271, 282, 287, 305, 305, 328, 332, 339, 355, 361, 365, 370, 381, 391, 396, 404, 409, 451, 459, 481, 500, 501, 515, 526, 574, 577, 584, 700, 745, 754, 765, 769, 791, 856, 869, 870, 877, 901, 920, 1044, 1048], "permittivity_that_each_adds": [0.12, 0.03, 0.04, 0.04, 0.2, 0.1, 0.02, 0.02, 0.0, 0.01, 0.01, 0.05, 0.0, 0.03, 0.04, 0.05, 0.03, 0.01, 0.14, 0.05, 0.07, 0.1, 0.04, 0.06, 0.03, 0.01, 0.02, 0.04, 0.56, 0.04, 0.03, 0.11, 0.22, 0.02, 0.02, 0.51, 0.08, 0.06, 0.33, 0.22, 0.12, 0.02, 0.05, 0.04, 0.02, 0.01, 0.01, 0.37, 0.02, 0.01, 0.08, 0.01, 0.06, 0.0, 0.14, 0.2, 0.1, 0.0, 0.0, 0.24, 0.05, 0.01, 0.01, 0.04, 0.01, 0.02, 0.01, 0.01, 0.02], "other_optical_frequencies_cm-1": [39, 58, 63, 69, 81, 84, 97, 100, 117, 121, 130, 134, 135, 138, 144, 155, 157, 160, 181, 182, 192, 201, 213, 216, 222, 222, 229, 255, 256, 273, 276, 282, 289, 290, 302, 304, 315, 329, 332, 340, 362, 368, 376, 389, 407, 417, 433, 439, 451, 459, 499, 506, 520, 540, 550, 553, 656, 657, 700, 730, 739, 756, 764, 770, 864, 865, 872, 887, 923, 926, 1056, 1056], "highest_polar_longitudinal_frequency_cm-1": 1062}, "structure": {"cell": {"a": 6.621, "b": 15.919, "c": 6.683, "beta": 92.87}, "sites": [["Sc", "4e", 0.0584, 0.1983, 0.3555], ["V", "4e", 0.3314, 0.0166, 0.3152], ["Se", "4e", 0.0417, 0.1049, 0.851], ["Se", "4e", 0.4338, 0.684, 0.9731], ["O", "4e", 0.0247, 0.1766, 0.0361], ["O", "4e", 0.07, 0.1818, 0.6776], ["O", "4e", 0.1205, 0.0688, 0.3676], ["O", "4e", 0.2088, 0.5809, 0.6926], ["O", "4e", 0.2511, 0.6836, 0.1374], ["O", "4e", 0.37, 0.2177, 0.3828], ["O", "4e", 0.4242, 0.0618, 0.1301], ["O", "4e", 0.4956, 0.5723, 0.9694]], "relaxed_in": "r²SCAN", "starting_structure": "a measured one from the Crystallography Open Database"}, "ground_state": {"method": "r²SCAN", "program": "dft", "energy_above_hull_meV_per_atom": 7, "magnetic_order": "none"}, "notes_on_the_results": {"notes": ["Of the 5.25 that the ions add to the mean permittivity, 0.56 comes from the vibration at 271 cm⁻¹ (kinetic energy 45% O and 41% Sc) and 0.51 from that at 339 cm⁻¹ (61% O and 30% Sc). The lowest vibration that adds 0.1 or more is at 47 cm⁻¹ (48% O, 32% Se and 17% V), and adds 0.12. The polar vibrations' mean frequency, weighted by what each adds and taken over inverse squares, is 178 cm⁻¹.", "The lowest optical vibration's kinetic energy is 57% Se, 30% O and 12% Sc, and the highest one's 75% O and 25% V.", "The structure's symmetry forbids piezoelectricity.", "The remaining notes are on the crystal's structure and ground state.", "The crystal lies 7 meV per atom above another structure of this formula, a measured one (COD 4336278) in space group P2_1/c too but with its atoms arranged differently."]}, "run_times": {"this_property": ["r²SCAN DFPT Γ-point phonons, permittivity and Born charges with their ground state (48 atoms, 24 k-points, further k-points of its own for the field's response): 5.2 min on 16 vCPUs (AMD EPYC)."]}}